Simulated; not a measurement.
{"formula": "NbVGaC", "space_group": "P6_3mc", "property": "optical response and colour of a metal", "method": {"name": "r²SCAN", "program": "dft", "known_error": "In our tests on 21 metals, its reflectance near 633 nm missed the measured one by 4 percentage points in the median, but by 19 to 28 in copper, TiN and AuAl₂, and in an earlier test by 38 in VN."}, "notes": ["The spectrum is that of independent particles, without local fields or spin–orbit coupling. The free electrons' damping isn't calculated, but taken as 0.1 eV. The transitions between bands are smeared by 0.1 eV, and their lifetimes, which would smooth peaks and dips, are left out.", "A reflectance is a flat surface's at normal incidence, and the colour is that of its mirror reflection in daylight. They and ε are means over polarisations. The film is free-standing and has that mean ε, and the sunlight is AM1.5G. The sphere is far smaller than the wavelength, and a value for a range is a mean over photon energy. The dip is the lowest clear local minimum from 390 to 750 nm, and its place is only rough.", "The lowest plasmon is taken as the first energy at which ε₁ rises through zero with an ε₂ under 2, or under 5 if that zero is sharp. The strongest peak of energy loss can lie far higher. Over 8 eV ε₁ often grazes zero, so the plasmon can be many eV wide, and another zero could have counted. Its energy hasn't been tested against measurement."], "structure": {"cell": {"a": 3.036, "c": 13.187}, "sites": [["Nb", "2b", "1/3", "2/3", 0], ["V", "2b", "1/3", "2/3", 0.3244], ["Ga", "2b", "1/3", "2/3", 0.6685], ["C", "2a", 0, 0, 0.4016]], "relaxed_in": "r²SCAN", "starting_structure": "a calculated one from the Open Quantum Materials Database"}, "values": {"unscreened_plasma_energy_of_free_electrons_eV": 4.05, "least_unscreened_plasma_energy_over_polarisations_eV": 2.78, "polarisation_of_plasmon_and_onset": "across c", "lowest_plasmon_eV": 18.09, "interband_onset_eV": null, "reflectance_percent": {"450 nm": 53, "550 nm": 50, "633 nm": 47, "650 nm": 46}, "permittivity_at_633_nm": {"ε1": 11, "ε2": 18}, "dip_in_reflectance": {"wavelength_nm": 690, "reflectance_percent": 46}, "interband_ε2": {"0.5 eV": 30, "0.75 eV": 29, "1 eV": 35, "1.25 eV": 20, "1.5 eV": 17, "2 eV": 18, "3 eV": 19, "5 eV": 14}, "colour_CIELAB": {"L*": 76, "a*": -1, "b*": -3, "C*": 3}, "sunlight_absorbed_by_an_opaque_piece_percent": 47, "daylight_through_a_10_nm_film_percent": 21, "width_of_hyperbolic_range_eV": 0.0, "absorption_of_a_small_sphere_in_water_um2_per_um3": {"400 to 700 nm": 10, "700 to 1350 nm": 5.8}, "mean_interband_ε2_from_800_to_2500_nm": 27}, "ground_state": {"method": "r²SCAN", "program": "dft", "energy_above_hull_meV_per_atom": 30, "magnetic_order": "none"}, "notes_on_the_results": {"notes": ["The free electrons' plasma energy is 4.05 eV (4.6 across c and 2.8 along c). The plasmon is given for light polarised across c, where the crystal conducts best. That polarisation's ε₁ first rises through zero at 1.41 eV, but with an ε₂ of 18 that is too damped to count as a plasmon. The lowest zero that is sharp, or has little loss, is the plasmon at 18.09 eV.", "Up to 8 eV, the mean ε₂ of the transitions between bands has local peaks of 35 at 0.9 eV, 23 at 2.8 eV and 17 at 5.4 eV. For light polarised across c, the ε₂ of the transitions between bands is already over 1 at 0.3 eV, the lowest energy that is looked at, so no onset is given. A clear window, in which it stays under 1 just above the plasmon, is looked for only where the plasmon lies under 5 eV.", "At 633 nm, depending on the polarisation, it reflects 46% across c and 49% along c, a contrast of 3 points.", "Between 0.5 and 5 eV, a small sphere of it in water absorbs with its most prominent peak at 3.64 eV, where its cross-section for each volume is 31 μm² per μm³ and ε is 1.2 + 8.5i for the polarisation that absorbs most. The sphere's plasmon needs ε₁ near −3.5 and a small ε₂.", "From 0.54 eV to 1.41 eV, ε₁ is negative for one polarisation and positive for another, and that is the widest of several such stretches. But to count as hyperbolic it has to be larger in size than ε₂ in both, and no such range is 0.05 eV wide. Within that stretch it comes nearest at 0.65 eV, where ε is −16 + 40i across c and 9.9 + 25i along c."]}, "run_times": {"this_property": ["r²SCAN single point with independent-particle optics (8 atoms, 784 k-points, 99 bands, k·p interpolation between the k-points): 82 s on 4 vCPUs (Intel Xeon)."]}}